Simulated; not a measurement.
{"formula": "Pr3ReO7", "space_group": "Cmcm", "property": "magnetic ground state among collinear orders", "method": {"name": "r²SCAN", "program": "our DFT code", "known_error": "On insulators without a U in our tests, it told rightly whether a magnet has a net moment or is an antiferromagnet in 124 of 135, missed measured ordered moments by 0.4 μB on average, and gave an order to 9 of 22 that really have none. Its competing phases and elements may have used one too. Put on one zero, their energies agreed within 0.13 meV per atom in nine of ten, but about one magnetic run in fifty ended in another state."}, "notes": ["The moments are spins alone, and a site's is that within a sphere whose radius is about 0.4 of its atom's shortest bond. That holds only a third to three quarters of a 4d or 5d ion's spin.", "A label such as O3 counts that element's sites, in the structure's order.", "The values with spin–orbit coupling rest on a further run, with no atom moved and the spins started along c. All the others leave it out. That run, and the one without it on the same k-points, are VASP's in r²SCAN, since our DFT code can't add it with our PAW files that hold 4f electrons in the core. VASP's hold them there too.", "Pr is calculated as trivalent, with its 4f electrons held in the core, so their moment and levels are left out. Its PAW file is pslibrary's, regenerated with an added f projector that was set by agreement with VASP.", "Pr's filled 4f level can really lie above the anions' bands, and narrow the gap greatly.", "The ground state's values with spin–orbit coupling are our DFT code's without it, plus the changes that VASP finds in r²SCAN, since our DFT code can't add it with our PAW files that hold 4f electrons in the core.", "The magnetic orders were compared without spin–orbit coupling, which is strong on Re, and can change which is lowest."], "caution": "Some of these results are doubtful; see the notes after them.", "structure": {"cell": {"a": 11.023, "b": 7.46, "c": 7.688}, "sites": [["Pr", "4a", 0, 0, 0], ["Pr", "8g", 0.2202, 0.3084, 0.25], ["Re", "4b", 0, 0.5, 0], ["O", "4c", 0, 0.4243, 0.25], ["O", "8g", 0.1307, 0.0259, 0.25], ["O", "16h", 0.1244, 0.3168, 0.5384]], "relaxed_in": "r²SCAN", "starting_structure": "a measured one from the Crystallography Open Database"}, "values": {"magnetic_order_without_4f_moments": "antiferromagnetic", "kind_of_order_is_decided_in_this_method": true, "net_moment_without_4f_moments_μB_per_formula_unit": 0.0, "site_moments_without_4f_moments_μB": {"Re": [0.84, -0.84], "O3": [0.04, -0.04]}, "with_spin_orbit": {"sizes_of_spin_moments_without_4f_moments_μB": {"Re": 0.81}, "net_spin_moment_without_4f_moments_μB_per_formula_unit": 0.46}, "without_it_on_the_same_k_points": {"sizes_of_spin_moments_without_4f_moments_μB": {"Re": 0.86}, "net_spin_moment_without_4f_moments_μB_per_formula_unit": 0.0}, "list_of_orders": [{"order": "spins opposed in all of the Re–Re pairs at 3.84 Å and half at 6.66 Å", "energy_meV_per_magnetic_atom": -70}, {"order": "the ground state's order (spins opposed in all of the Re–Re pairs at 3.84 Å and none at 6.66 Å)", "energy_meV_per_magnetic_atom": -69}, {"order": "spins opposed in all of the Re–Re pairs at 3.84 Å and all at 6.66 Å", "energy_meV_per_magnetic_atom": -69}, {"order": "parallel spins", "energy_meV_per_magnetic_atom": 0}]}, "ground_state": {"method": "r²SCAN", "program": "our DFT code", "energy_above_hull_meV_per_atom": 44}, "notes_on_the_results": {"notes": ["By their coarse meshes of k-points, the list's energies can be several meV off.", "Spins are opposed in all of the Re–Re pairs at 3.84 Å. The spins form alternating (001) layers, 3.8 Å apart. The pairs that O bridges at over 140° are Re–O–Re at 3.84 Å (147°), all opposed.", "This is the lowest state found from 17 collinear starts. The list's distances and energies, per Re, are from rougher runs with fewer k-points, on one structure close to the final one. With the two compared states relaxed and with the full k-points, this state lies 64 meV per Re below parallel spins. The order that is lowest in the list has no final run to set against this one, so the pattern of the opposed spins is in doubt. The list leaves out further states, from +3.1 up. In the list, the state at 0 is a metal.", "Without a U, the gap in r²SCAN of a compound with moments on an open d shell can be several times too narrow."]}}